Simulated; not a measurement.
{"property": "XPS core-level shifts at a defect", "host": "Hf₀.₅Zr₀.₅O₂ in hafnia's polar orthorhombic form, with Hf and Zr in alternate (001) planes", "formula": "HfZrO4", "space_group": "Pc", "defect": "F on a site of O next to Mg on a site of Hf", "symbol": "F_O–Mg_Hf(-1)", "charge": -1, "series": ["Core-level shifts of Mg in Hf₀.₅Zr₀.₅O₂ in hafnia's polar orthorhombic form, with Hf and Zr in alternate (001) planes", "Core-level shifts of F in Hf₀.₅Zr₀.₅O₂ in hafnia's polar orthorhombic form, with Hf and Zr in alternate (001) planes", "Core-level shifts of the host's atoms around a guest on a site of O next to Mg on a site of Hf in Hf₀.₅Zr₀.₅O₂ in hafnia's polar orthorhombic form, with Hf and Zr in alternate (001) planes"], "method": "Every value is calculated by DFT, and not measured, in the plane-wave PAW program VASP 6.6.1. The cell has 144 sites, on a lattice from r²SCAN in our DFT code, with one mean-value k-point, a cutoff of 410 eV and the PAW files F, Hf_sv_GW, Mg_GW, O and Zr_sv. The start is the lowest state of this charge in an earlier search of many sites, shapes and spins, in r²SCAN and HSE06. Its relaxation is in the meta-GGA r²SCAN, as a closed shell. That state's bonds, charges and core levels are used to choose at most three atoms, within 5.5 Å of the defect. On that structure, r²SCAN, the screened hybrid HSE06 and the GGA PBEsol give each one's binding energy as the difference of two total energies (ΔSCF), without and with a whole core hole. Its electron leaves the cell, the valence electrons relax, and the atoms and the other core electrons are held. The hole has no spin, and there is no spin–orbit coupling. Such an energy holds a constant of the PAW file, so only its shift is given, from a reference in the same supercell. Our own code aligns each cell with the perfect one by its far atoms' core levels, and takes out the potential of a charged defect's images, as Kumagai and Oba's point charges (Phys. Rev. B 89, 195205) in the crystal's calculated static permittivity. Bader charges are from critic2, with the smooth valence density summed in the whole density's basins, so they can differ from all-electron ones. The warm-ups start from neutral atoms' density, which in a charged cell draws a harmless warning from VASP's mixer (BRMIX).", "definitions": "A positive shift is to a higher binding energy. It's that between two peaks of one sample, with one Fermi level, in the limit of few defects. A defect that moves the Fermi level also moves all the peaks together, which isn't counted. A charged defect's own potential is counted, with no screening by free carriers or by a nearby defect of the other sign. The initial-state part is from the Kohn–Sham core level in the ground state, and the screening part is the rest, which is negative where the electrons screen the hole better than at the reference. The final state is the one that an SCF with a closed shell reached, and there are no satellites, widths or intensities. Few atoms lie beside a dilute defect, so a shift doesn't show that its peak could be seen. A small v is a vacancy.", "lab_check": "This method missed its lab check, whose mark was a mean miss of 25%. On 36 shifts of a host's atom with one or two known bonds changed, r²SCAN's mean miss was 0.63 eV, or 56% of the measured shifts' mean size (59% in HSE06 and 52% in PBEsol). Of the 34 that were measured at 0.3 eV or more, it gave 33 the right sign and 1 almost no shift, but it gave the smaller shift of Si–H in silicon the wrong sign. All are lines of O, C, Si, Ge or As, so no metal's line was checked, and none was measured at a lone defect in a bulk crystal. They are of the same bond at a surface, at an interface or in a film, where its strain, screening and charge differ. Our shift was too large in 13 of the 14 where our defect was charged (mostly O–H), and too small in 15 of the 22 where it was neutral. On 6 shifts between two forms of a guest, mostly in heavily doped or implanted samples, r²SCAN's mean miss was 2.55 eV (89%), with every sign right. Most of that miss is from two shifts in SiO₂ between forms of opposite charge, which it made about 2.5 times too large.", "known_error": "In our tests in r²SCAN, a cell about twice as large moved 35 shifts at 16 charged defects by a mean 0.02 eV (1.5% of their mean size) and at most 0.08, and 12 shifts at 6 neutral ones by a mean 0.04 eV (6%) and at most 0.15, at a deep defect in silicon. A cutoff of 600 eV with harder PAW files for the light elements moved 20 shifts by a mean 0.01 eV (0.7%). Like atoms' core levels in the perfect cells differ by up to 0.04 eV, and mostly by under 0.01, so a shift of under 0.1 eV means little. Searching 61 defects again, with three times the random moves, found a lower state at 7 of their 183 stable charges (4%).", "notes": ["In our test on one pair of gas molecules, the frozen core of this PAW file for Mg made the Mg 2p shift 13% larger than all-electron ΔSCF's in PySCF.", "In our tests on a few gas molecules, this PAW file for Hf, with its frozen core, made Hf 4f shifts from the HfO₂ molecule's line about 0.3 eV (19%) larger than all-electron ΔSCF's in PySCF."], "lines": [{"line": "Mg 2p", "atom": "Mg1", "which": "the defect's own Mg", "neighbours_in_r²SCAN": "1 F at 2.09 Å and 6 O at 2.10 to 2.50 Å", "Bader_charge_in_r²SCAN_e": 1.72, "against": "the line of Mg_Hf(-2) in the same crystal", "shift_eV": {"r²SCAN": 0.38, "HSE06": 0.39, "PBEsol": 0.36}, "agreement_between_methods": "The three methods agree on the sign. They span 0.03 eV, or 8% of their mean size.", "parts_in_r²SCAN_eV": {"initial_state": 0.32, "screening": 0.06}, "alignment_and_images_included_in_r²SCAN_eV": 0.14, "reference_sites_in_r²SCAN": [{"neighbours": "7 O at 2.06 to 2.52 Å", "Bader_charge_e": 1.71}], "shift_in_r²SCAN_in_a_cell_of_312_sites_eV": 0.38}, {"line": "F 1s", "atom": "F2", "which": "the defect's own F", "neighbours_in_r²SCAN": "1 Mg at 2.09 Å, 1 Hf at 2.25 Å, 1 Zr at 2.29 Å and 3 O at 2.52 to 2.68 Å", "Bader_charge_in_r²SCAN_e": -0.83, "against": "the line of F_O(+1) in the same crystal", "shift_eV": {"r²SCAN": -0.88, "HSE06": -0.92, "PBEsol": -0.84}, "agreement_between_methods": "The three methods agree on the sign. They span 0.08 eV, or 9% of their mean size.", "parts_in_r²SCAN_eV": {"initial_state": -0.96, "screening": 0.08}, "alignment_and_images_included_in_r²SCAN_eV": -0.38, "reference_sites_in_r²SCAN": [{"neighbours": "2 Hf at 2.14 to 2.28 Å, 1 Zr at 2.32 Å and 5 O at 2.49 to 2.73 Å", "Bader_charge_e": -0.81}], "shift_in_r²SCAN_in_a_cell_of_312_sites_eV": -0.88}, {"line": "Hf 4f", "atom": "Hf8", "which": "the Hf whose bonds the defect changes most, or one of several such, which is on or near a site of its own, 2.3 Å from the nearest part of the defect", "neighbours_in_r²SCAN": "6 O at 2.02 to 2.23 Å and 1 F at 2.25 Å", "Bader_charge_in_r²SCAN_e": 2.66, "against": "the line of Hf in the perfect crystal", "shift_eV": {"r²SCAN": 0.09, "HSE06": 0.1, "PBEsol": 0.07}, "agreement_between_methods": "The three methods agree that it's within 0.1 eV of zero. They span 0.03 eV.", "parts_in_r²SCAN_eV": {"initial_state": 0.06, "screening": 0.03}, "alignment_and_images_included_in_r²SCAN_eV": -0.23, "reference_sites_in_r²SCAN": [{"neighbours": "7 O at 2.04 to 2.25 Å", "Bader_charge_e": 2.66}], "shift_in_r²SCAN_in_a_cell_of_312_sites_eV": 0.1}], "structure_in_r²SCAN": {"shape": "One Mg lies on a 7-fold site of Hf, with 1 F at 2.09 Å and 6 O at 2.10 to 2.50 Å. One F lies on a 3-fold site of O, with 1 Mg at 2.09 Å, 1 Hf at 2.25 Å, 1 Zr at 2.29 Å and 7 O at 2.52 to 2.87 Å. Those two atoms are 2.09 Å apart. The site of O that holds F is of kind 3 of 4, which has 2 Hf at 2.04 to 2.13 Å and 1 Zr at 2.17 Å in the perfect crystal.", "largest_force_eV_per_Å": 0.02, "triplet_above_the_closed_shell_at_this_structure_and_k_point_eV": 4.61, "nearest_and_most_shifted_atoms": {"columns": "atom, x, y and z (Å from the defect's middle), Bader charge (e), and initial-state shift (eV; F 1s, Hf 4f, Mg 2p, O 1s and Zr 3d) from its own site in the perfect crystal, or for one of the defect's own atoms from its reference", "rows": ["Mg1 0.493 -0.826 0.409 +1.72 +0.32", "F2 -0.493 0.826 -0.409 -0.83 -0.96", "O3 -1.010 -1.776 1.523 -1.36 -0.57", "O4 0.925 0.215 2.190 -1.34 -0.52", "O5 2.101 0.260 -0.475 -1.34 -0.50", "O6 1.663 -2.185 1.585 -1.35 -0.49", "O7 1.491 -2.211 -0.988 -1.37 -0.65", "Hf8 -2.313 1.934 0.319 +2.66 +0.06", "Zr9 0.096 1.936 -2.326 +2.67 +0.04", "O10 -1.262 -1.847 -1.054 -1.32 -0.52", "O11 -1.207 3.180 -0.977 -1.35 +0.01", "O12 -3.113 0.240 -0.436 -1.32 -0.06", "O13 -1.731 0.929 2.078 -1.32 -0.12", "O14 -1.702 0.930 -2.956 -1.33 -0.12", "O15 1.402 2.899 -0.985 -1.34 -0.06", "O16 0.903 0.226 -3.022 -1.31 -0.12", "Zr17 0.062 1.878 2.825 +2.65 -0.32", "Hf18 -2.222 -3.107 0.270 +2.65 -0.28"]}, "references": {"F_O(+1)": "One F lies on a 3-fold site of O, with 2 Hf at 2.14 to 2.28 Å, 1 Zr at 2.32 Å and 5 O at 2.49 to 2.73 Å. The site of O that holds F is of kind 3 of 4, which has 2 Hf at 2.04 to 2.13 Å and 1 Zr at 2.17 Å in the perfect crystal.", "Mg_Hf(-2)": "One Mg lies on a 7-fold site of Hf, with 7 O at 2.06 to 2.52 Å."}, "primitive_cell_Å": ["0.0000 5.0511 0.0000", "-0.0077 0.0000 5.0781", "5.2654 0.0000 -0.0080"], "supercell_matrix": [[-2, 1, -1], [1, -2, -1], [-1, -2, 1]], "nearest_image_Å": 12.5}, "run_times": ["r²SCAN relaxation in VASP, with core levels and a triplet's single point, 3 runs (144 atoms): 876 to 939 s each on 16 vCPUs (AMD EPYC).", "r²SCAN relaxation of the perfect cell in VASP, with core levels (144 atoms): 748 s on 16 vCPUs (AMD EPYC).", "r²SCAN single point in VASP, and its Bader charges in critic2, 4 runs (144 atoms): 203 to 254 s each on 16 vCPUs (AMD EPYC, Intel Xeon).", "r²SCAN single points without a core hole and with each, in VASP, from a semilocal warm-up, 5 runs (144 atoms): 438 to 1,071 s each on 16 vCPUs (AMD EPYC, Intel Xeon).", "HSE06 single point without a core hole, in VASP, from a semilocal warm-up, 4 runs (144 atoms): 1,010 to 1,480 s each on 16 vCPUs (AMD EPYC, Intel Xeon).", "HSE06 single point with a core hole, in VASP, from a semilocal warm-up, 10 runs (144 atoms): 953 to 2,092 s each on 16 vCPUs (AMD EPYC, Intel Xeon).", "PBEsol single points without a core hole and with each, in VASP, from a semilocal warm-up, 5 runs (144 atoms): 162 to 704 s each on 16 vCPUs (AMD EPYC, Intel Xeon).", "PBEsol single point without a core hole, in VASP, from a semilocal warm-up (144 atoms): 122 s on 16 vCPUs (AMD EPYC).", "r²SCAN relaxation in VASP, with core levels and a triplet's single point, 3 runs (312 atoms): 2,482 to 3,613 s each on 32 vCPUs (AMD EPYC, Intel Xeon).", "r²SCAN relaxation of the perfect cell in VASP, with core levels (312 atoms): 1,100 s on 32 vCPUs (Intel Xeon).", "r²SCAN single points without a core hole and with each, in VASP, from a semilocal warm-up, 5 runs (312 atoms): 920 to 2,668 s each on 32 vCPUs (AMD EPYC, Intel Xeon)."]}